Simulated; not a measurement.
{"series": "A metal's adatom takes a ligand from the terrace and desorbs (the metal and its face: Mo on Mo(110); the element that it takes: F; the atoms of that element that it already has: 2; its other ligands, which are O atoms: 0)", "what_changes": "the atoms of that element on the cell's terrace", "about": "These values are gathered from the members' own records, and the series may have further members that aren't given here. A pair of members is compared in the methods that have both. The methods disagree on it if two put it in opposite orders, each by more than any stated margin, and it's otherwise too close to tell if one is within that margin. Signs are counted likewise. A percentage is null where the mean size is within the margin. Agreement between methods doesn't show that they're right.", "quantities": [{"quantity": "the barrier to the ligand's uptake, from the lowest earlier minimum, in eV", "methods_and_checks": ["Plane-wave PAW DFT on slabs in the DFT code, with no zero-point terms. A learned potential proposed the structures, r²SCAN+rVV10 converged them, and any other method is a single point on those. This sort of step hasn't been checked against measurements. In a related check of 14 measured bonds of H, O, Cl and I atoms to metals, r²SCAN+rVV10 overbound by a mean 12% (28% in the four with a halogen), where RPBE erred by 5%. RPBE has no dispersion term, so can put a state that dispersion binds, as it does a large adsorbed molecule, far too high. The methods' agreement is therefore also counted without it. Each member's path starts from just one arrangement. So a difference of several tenths of an eV, or as much as a barrier itself, may only reflect the side from which the ligand comes, or a missed path."], "members": [{"member": "1", "note": "Its own record lists a doubt. The barrier counts from before a move of 2.7 Å to the path's start, whose own saddle wasn't located. Its path ends 0.28 eV above the lowest adsorbed product found. ", "r²SCAN+rVV10": 0.92, "rev-vdW-DF2": 0.85, "RPBE": 0.85}, {"member": "4", "note": "Its own record lists a doubt. It counts from a form of the surface 0.12 eV below the prepared one. The barrier counts from before a move of 1.0 Å to the path's start, whose own saddle wasn't located. Its path ends 0.20 eV above the lowest adsorbed product found. ", "r²SCAN+rVV10": 0.93, "rev-vdW-DF2": 0.89, "RPBE": 0.9}], "agreement": {"margin": 0.03, "all methods but RPBE": {"on_each_member's_sign": {"agree": 2, "disagree": 0}, "on_each_pair's_order": {"agree": 0, "disagree": 0, "too_close_to_tell": 1}}, "all methods": {"on_each_member's_sign": {"agree": 2, "disagree": 0}, "on_each_pair's_order": {"agree": 0, "disagree": 0, "too_close_to_tell": 1}}, "rev-vdW-DF2 against r²SCAN+rVV10": {"on_each_member's_sign": {"agree": 2, "disagree": 0}, "on_each_pair's_order": {"agree": 0, "disagree": 0, "too_close_to_tell": 1}, "mean_difference": -0.055, "mean_absolute_difference_as_percent_of_the_mean_size": 5.9, "mean_absolute_difference_in_changes_between_members_as_percent_of_their_mean_size": null}, "RPBE against r²SCAN+rVV10": {"on_each_member's_sign": {"agree": 2, "disagree": 0}, "on_each_pair's_order": {"agree": 0, "disagree": 0, "too_close_to_tell": 1}, "mean_difference": -0.05, "mean_absolute_difference_as_percent_of_the_mean_size": 5.4, "mean_absolute_difference_in_changes_between_members_as_percent_of_their_mean_size": null}}}, {"quantity": "the reaction energy of the ligand's uptake, to the lowest adsorbed product found, in eV", "methods_and_checks": ["Plane-wave PAW DFT on slabs in the DFT code, with no zero-point terms. A learned potential proposed the structures, r²SCAN+rVV10 converged them, and any other method is a single point on those. This sort of step hasn't been checked against measurements. In a related check of 14 measured bonds of H, O, Cl and I atoms to metals, r²SCAN+rVV10 overbound by a mean 12% (28% in the four with a halogen), where RPBE erred by 5%. RPBE has no dispersion term, so can put a state that dispersion binds, as it does a large adsorbed molecule, far too high. The methods' agreement is therefore also counted without it."], "members": [{"member": "1", "note": "Its own record lists a doubt.", "r²SCAN+rVV10": 0.58, "rev-vdW-DF2": 0.5, "RPBE": 0.3}, {"member": "4", "note": "Its own record lists a doubt. It counts from a form of the surface 0.12 eV below the prepared one.", "r²SCAN+rVV10": 0.64, "rev-vdW-DF2": 0.55, "RPBE": 0.35}], "agreement": {"margin": 0.03, "all methods but RPBE": {"on_each_member's_sign": {"agree": 2, "disagree": 0}, "on_each_pair's_order": {"agree": 1, "disagree": 0}}, "all methods": {"on_each_member's_sign": {"agree": 2, "disagree": 0}, "on_each_pair's_order": {"agree": 1, "disagree": 0}}, "rev-vdW-DF2 against r²SCAN+rVV10": {"on_each_member's_sign": {"agree": 2, "disagree": 0}, "on_each_pair's_order": {"agree": 1, "disagree": 0}, "mean_difference": -0.085, "mean_absolute_difference_as_percent_of_the_mean_size": 13.9, "mean_absolute_difference_in_changes_between_members_as_percent_of_their_mean_size": 16.7}, "RPBE against r²SCAN+rVV10": {"on_each_member's_sign": {"agree": 2, "disagree": 0}, "on_each_pair's_order": {"agree": 1, "disagree": 0}, "mean_difference": -0.285, "mean_absolute_difference_as_percent_of_the_mean_size": 46.7, "mean_absolute_difference_in_changes_between_members_as_percent_of_their_mean_size": 16.7}}}, {"quantity": "the desorption energy of the lowest adsorbed product found, in eV", "methods_and_checks": ["Plane-wave PAW DFT on slabs in the DFT code, with no zero-point terms. A learned potential proposed the structures, r²SCAN+rVV10 converged them, and any other method is a single point on those. This sort of step hasn't been checked against measurements. In a related check of 14 measured bonds of H, O, Cl and I atoms to metals, r²SCAN+rVV10 overbound by a mean 12% (28% in the four with a halogen), where RPBE erred by 5%. RPBE has no dispersion term, so can put a state that dispersion binds, as it does a large adsorbed molecule, far too high. The methods' agreement is therefore also counted without it."], "members": [{"member": "1", "note": "Its own record lists a doubt.", "r²SCAN+rVV10": 4.25, "rev-vdW-DF2": 4.28, "RPBE": 3.03}, {"member": "4", "note": "Its own record lists a doubt.", "r²SCAN+rVV10": 4.35, "rev-vdW-DF2": 4.36, "RPBE": 3.11}], "agreement": {"margin": 0.03, "all methods but RPBE": {"on_each_member's_sign": {"agree": 2, "disagree": 0}, "on_each_pair's_order": {"agree": 1, "disagree": 0}}, "all methods": {"on_each_member's_sign": {"agree": 2, "disagree": 0}, "on_each_pair's_order": {"agree": 1, "disagree": 0}}, "rev-vdW-DF2 against r²SCAN+rVV10": {"on_each_member's_sign": {"agree": 2, "disagree": 0}, "on_each_pair's_order": {"agree": 1, "disagree": 0}, "mean_difference": 0.02, "mean_absolute_difference_as_percent_of_the_mean_size": 0.5, "mean_absolute_difference_in_changes_between_members_as_percent_of_their_mean_size": 20.0}, "RPBE against r²SCAN+rVV10": {"on_each_member's_sign": {"agree": 2, "disagree": 0}, "on_each_pair's_order": {"agree": 1, "disagree": 0}, "mean_difference": -1.23, "mean_absolute_difference_as_percent_of_the_mean_size": 28.6, "mean_absolute_difference_in_changes_between_members_as_percent_of_their_mean_size": 20.0}}}, {"quantity": "the reaction energy, to the product in the gas, in eV", "methods_and_checks": ["Plane-wave PAW DFT on slabs in the DFT code, with no zero-point terms. A learned potential proposed the structures, r²SCAN+rVV10 converged them, and any other method is a single point on those. This sort of step hasn't been checked against measurements. In a related check of 14 measured bonds of H, O, Cl and I atoms to metals, r²SCAN+rVV10 overbound by a mean 12% (28% in the four with a halogen), where RPBE erred by 5%. RPBE has no dispersion term, so can put a state that dispersion binds, as it does a large adsorbed molecule, far too high. The methods' agreement is therefore also counted without it."], "members": [{"member": "1", "note": "Its own record lists a doubt.", "r²SCAN+rVV10": 4.83, "rev-vdW-DF2": 4.77, "RPBE": 3.33}, {"member": "4", "note": "Its own record lists a doubt. It counts from a form of the surface 0.12 eV below the prepared one.", "r²SCAN+rVV10": 4.99, "rev-vdW-DF2": 4.91, "RPBE": 3.46}], "agreement": {"margin": 0.03, "all methods but RPBE": {"on_each_member's_sign": {"agree": 2, "disagree": 0}, "on_each_pair's_order": {"agree": 1, "disagree": 0}}, "all methods": {"on_each_member's_sign": {"agree": 2, "disagree": 0}, "on_each_pair's_order": {"agree": 1, "disagree": 0}}, "rev-vdW-DF2 against r²SCAN+rVV10": {"on_each_member's_sign": {"agree": 2, "disagree": 0}, "on_each_pair's_order": {"agree": 1, "disagree": 0}, "mean_difference": -0.07, "mean_absolute_difference_as_percent_of_the_mean_size": 1.4, "mean_absolute_difference_in_changes_between_members_as_percent_of_their_mean_size": 12.5}, "RPBE against r²SCAN+rVV10": {"on_each_member's_sign": {"agree": 2, "disagree": 0}, "on_each_pair's_order": {"agree": 1, "disagree": 0}, "mean_difference": -1.52, "mean_absolute_difference_as_percent_of_the_mean_size": 30.9, "mean_absolute_difference_in_changes_between_members_as_percent_of_their_mean_size": 18.8}}}]}